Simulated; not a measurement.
{"formula": "TbB4", "space_group": "P4/mbm", "property": "relaxed structure and ground state", "method": {"name": "r²SCAN+rVV10", "program": "our DFT code", "in_general": "The crystal is relaxed with density functional theory in our DFT code, a plane-wave PAW code, using r²SCAN+rVV10, with spin. That is r²SCAN, a meta-GGA functional, with the nonlocal rVV10 term for dispersion forces. DFT starts from a learned potential's guess (PET-MAD or PET-OMat) where that lies near the starting structure, and from the starting structure too where the guess goes far. A few collinear magnetic orders are tried wherever a moment survives, and the relaxation keeps the starting symmetry unless such an order lowers it. All this is at 0 K, for perfectly ordered crystals, without zero-point energy, spin–orbit coupling or a Hubbard U.", "caveats": ["Holding 4f in the core leaves false steps in formation energy. Beyond La's own error against measurement, our sesquioxides in plain r²SCAN are bound too weakly by 0.4 eV for each Pr, 0.25 for Nd and 0.1 for Sm, and too strongly by up to 0.1 for Tb to Er and 0.2 for Tm.", "The steps are smaller in alloys. The energy above competing phases mostly cancels these steps. A frozen 4f shell overstates the lanthanides' contraction. In our r²SCAN tests against measured cells, insulators' volumes were typically 2% too large with Pr or Nd and 1 to 2% too small with Dy to Tm, against 0.5% too large with Y, La or Lu.", "Our PAW files hold the 4f electrons of Tb in the core, as those of a trivalent ion, so its 4f moments and levels are left out unless a method treats that shell by name."]}, "notes": ["Tb is calculated as trivalent, with its 4f electrons held in the core, so their moment and levels are left out. Its PAW file is pslibrary's, regenerated by Quantum ESPRESSO 7.5's atomic code with an added f projector that was set by agreement with VASP.", "Holding 4f in the core leaves false steps in formation energy. Beyond La's own error against measurement, our sesquioxides in plain r²SCAN are bound too weakly by 0.4 eV for each Pr, 0.25 for Nd and 0.1 for Sm, and too strongly by up to 0.1 for Tb to Er and 0.2 for Tm. Gd's and Lu's, with 4f in the valence, are 0.15 and 0.2 too weak on that scale. The steps are smaller in alloys. The energy above competing phases mostly cancels these steps. A frozen 4f shell overstates the lanthanides' contraction. In our r²SCAN tests against measured cells, insulators' volumes were typically 2% too large with Pr or Nd and 1 to 2% too small with Dy to Tm, against 0.5% too large with Y, La or Lu."], "values": {"volume_Å3_per_atom": 10.13, "density_g_per_cm3": 6.63, "band_gap_eV": 0.0, "magnetic_order_without_4f_moments": "none"}, "structure": {"cell": {"a": 7.1, "c": 4.017}, "sites": [["Tb", "4g", 0.1822, 0.6822, 0], ["B", "4e", 0, 0, 0.2032], ["B", "4h", 0.4127, 0.9127, 0.5], ["B", "8j", 0.0387, 0.1757, 0.5]], "relaxed_in": "r²SCAN+rVV10", "starting_structure": "a measured one from the Crystallography Open Database", "before_relaxation": {"space_group": "P4/mbm", "cell": {"a": 7.12, "c": 4.031}, "sites": [["Tb", "4g", 0.183, 0.683, 0], ["B", "4e", 0, 0, 0.207], ["B", "4h", 0.418, 0.918, 0.5], ["B", "8j", 0.044, 0.176, 0.5]]}}, "measured": ["Measured at an unlisted temperature: a = 7.120 Å and c = 4.031 Å (Elf et al., Solid State Communications, 1981; COD 1511519). The relaxed volume is 0.9% smaller. In the measured cell, the relaxed fractional coordinates put every atom within 0.06 Å of its measured place."], "notes_on_the_results": {"notes": ["Relaxed TbB₄: space group P4/mbm, 20 atoms in the primitive cell, 10.13 Å³ per atom, 6.63 g/cm³", "Neighbours: Tb has 18 B at 2.73 to 3.06 Å and 5 Tb (1 at 3.66 and 4 at 3.68 Å). B1 has 5 B (1 at 1.63 and 4 at 1.75 Å) and 4 Tb at 2.73 Å. B2 has 3 B (2 at 1.72 and 1 at 1.75 Å) and 6 Tb (4 at 2.86 and 2 at 3.06 Å). B3 has 5 B (1 at 1.72, 2 at 1.75 and 2 at 1.81 Å) and 4 Tb (2 at 2.74 and 2 at 2.82 Å).", "Formation energy: −0.692 eV per atom, from hcp Tb (space group P6_3/mmc) and α-rhombohedral B (space group R-3m).", "Magnetism: no moments survive from a start with parallel spins. Tb's 4f moment is left out, since its 4f electrons are held in the core.", "Band gap (r²SCAN+rVV10): none, so it is a metal. Its electrons could fill whole bands, but these overlap the next by at least 0.86 eV. The density of states at the Fermi level, averaged over about 0.1 eV, is 0.10 per eV per atom."]}, "run_times": {"this_calculation": ["Our DFT code, r²SCAN+rVV10 single point, 2 runs (20 atoms): 12 s (160 k-points, light settings) and 24 s (48 k-points, spin-polarised) on 4 vCPUs (Intel Xeon).", "Our DFT code, r²SCAN+rVV10 single point, 2 runs (20 atoms): 12 s (160 k-points, spin-polarised, light settings) and 16 s (432 k-points) on 16 vCPUs (Intel Xeon).", "Our DFT code, r²SCAN+rVV10 relaxation (20 atoms, 180 k-points, 5 steps): 10 s on 16 vCPUs (AMD EPYC).", "Our DFT code, r²SCAN+rVV10 single point with band energies (20 atoms, 216 k-points, bands at 115 k-points): 34 s on 16 vCPUs (Intel Xeon).", "Together these used 22 vCPU-minutes."]}}